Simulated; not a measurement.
{"formula": "NiIn2SnO6", "space_group": "R3", "property": "dielectric response", "method": {"name": "r²SCAN+U (U = 2.4 eV on Ni) finite displacements for the vibrations and the Born charges, by forces and Berry phases, and HSE06 perturbation theory for the electronic permittivity, at 0 K, in its magnetic order", "program": "dft", "known_error": "In our tests of this method on magnetic insulators in which HSE06 gave a value, most of them with a U, the electronic permittivity was typically 5% from the measured one (12 crystals, whose mean errors reached 10%), and the static one typically 7% (15, many measured at room temperature, whose mean errors reached 21%)."}, "notes": ["The indices and the reflectance, at normal incidence, hold well below the gap and above the vibrations, and the polarisability is by Clausius and Mossotti's relation. A single permittivity is a mean over directions, and the single index and the reflectance follow from the mean electronic permittivity. The principal indices are listed lowest first, and the birefringence is their spread.", "Tensors have x along a and y in the plane of a and b, and a Born tensor is that of the atom at its site's listed position, with a row for each direction of the field. An element's sites are numbered in the structure's order.", "The listed frequencies are harmonic, at Γ and transverse, with each degenerate set given once. Stability away from Γ wasn't calculated.", "The static permittivity is for a cell that keeps its shape, so it leaves out any part from a piezoelectric strain.", "The values leave out spin–orbit coupling.", "The remaining notes are on the crystal's structure and ground state.", "In our tests on oxides of divalent Mn or Ni, the gap in r²SCAN with a U was mostly too narrow, by up to 1.8 eV.", "r²SCAN+U can choose the wrong magnetic order, or give one to a crystal that really has none."], "caution": "Some of these results are doubtful; see the notes after them.", "values": {"static_permittivity": 11.1, "electronic_permittivity": 4.2, "ionic_permittivity": 6.89, "refractive_index": 2.05, "principal_refractive_indices": [2.018, 2.064, 2.064], "birefringence": 0.046, "reflectance_below_the_gap": 0.118, "electronic_polarisability_Å3_per_formula_unit": 14.6, "static_permittivity_tensor": [[10.2, 0, 0], [0, 10.2, 0], [0, 0, 12.8]], "electronic_permittivity_tensor": [[4.26, 0, 0], [0, 4.26, 0], [0, 0, 4.07]], "born_charges_e": [{"site": "Ni", "mean": 2.18, "tensor": [[2.17, 0.04, 0], [-0.04, 2.17, 0], [0, 0, 2.2]]}, {"site": "In1", "mean": 3.33, "tensor": [[3.44, -0.15, 0], [0.15, 3.44, 0], [0, 0, 3.1]]}, {"site": "In2", "mean": 3.39, "tensor": [[3.37, 0.03, 0], [-0.03, 3.37, 0], [0, 0, 3.44]]}, {"site": "Sn", "mean": 4.03, "tensor": [[4.07, 0.12, 0], [-0.12, 4.07, 0], [0, 0, 3.96]]}, {"site": "O1", "mean": -2.13, "tensor": [[-2.0, 0.13, -0.36], [0.17, -2.27, -0.07], [-0.42, -0.17, -2.12]]}, {"site": "O2", "mean": -2.18, "tensor": [[-2.1, 0, -0.36], [-0.02, -2.33, -0.27], [-0.49, -0.35, -2.11]]}], "infrared_active_frequencies_cm-1": [135, 175, 181, 201, 244, 254, 280, 300, 320, 394, 406, 449, 476, 509, 512, 579, 605, 634], "permittivity_that_each_adds": [0.03, 0.01, 0.21, 0.08, 0.13, 0.8, 0.14, 1.37, 1.29, 0.0, 0.68, 1.41, 0.36, 0.18, 0.12, 0.0, 0.05, 0.02], "other_optical_frequencies_cm-1": [], "highest_polar_longitudinal_frequency_cm-1": 656}, "structure": {"cell": {"a": 5.378, "c": 14.243}, "sites": [["Ni", "3a", 0, 0, 0], ["In", "3a", 0, 0, 0.2129], ["In", "3a", 0, 0, 0.7122], ["Sn", "3a", 0, 0, 0.5009], ["O", "9b", 0.0183, 0.7137, 0.5996], ["O", "9b", 0.0218, 0.3111, 0.1007]], "relaxed_in": "r²SCAN+U (U = 2.4 eV on Ni)", "starting_structure": "a calculated one from the Alexandria database"}, "ground_state": {"method": "r²SCAN+U", "program": "dft", "energy_above_hull_meV_per_atom": 39, "magnetic_order": "antiferromagnetic"}, "notes_on_the_results": {"notes": ["Those differ slightly, which adds to the error of any difference between the runs, and can by itself fail a check.", "Perturbation theory here doesn't take r²SCAN with spin, so the electronic permittivity is HSE06's, on the same structure. The field's k-mesh was a little too coarse. So HSE06's response is corrected by half of the change that PBEsol+U shows from that mesh to a converged one, since HSE06's electronic permittivity changed by about that share in our tests. Uncorrected, the mean electronic permittivity is 4.16.", "Of the 6.89 that the ions add to the mean permittivity, 1.41 comes from the vibration at 449 cm⁻¹ (kinetic energy 91% O), 1.37 from that at 300 cm⁻¹ (64% O and 28% Sn) and 1.29 from that at 320 cm⁻¹ (89% O). The lowest vibration that adds 0.1 or more is at 181 cm⁻¹ (47% In, 36% Ni and 11% Sn), and adds 0.21. The polar vibrations' mean frequency, weighted by what each adds and taken over inverse squares, is 320 cm⁻¹.", "The lowest optical vibration's kinetic energy is 70% In and 21% Sn, and the highest one's 100% O.", "For comparison, the crystal was relaxed again and calculated wholly in PBEsol, with a U of 6.2 eV on Ni. Its volume there is 0.1% larger. Its gap on the k-mesh is then 1.42 eV. That gives a mean electronic permittivity of 4.97 and a static one of 12.2, with the lowest vibration at 130 cm⁻¹. That relaxation, and any run in PBEsol with phonons or Berry phases, count in this record's times, but not in its values."]}, "run_times": {"this_property": ["r²SCAN+U finite-difference Γ-point phonons with their ground state (20 atoms, 64 k-points, spin-polarised): 7.1 min on 16 vCPUs (Intel Xeon).", "r²SCAN+U single point with Berry-phase polarisation, 21 runs (20 atoms, 6×6×6 k-mesh, spin-polarised): 22 s to 2.1 min each on 16 vCPUs, summing to 29 min.", "HSE06 single point (20 atoms, 25 k-points, spin-polarised): 42 s on 16 vCPUs (Intel Xeon).", "HSE06 DFPT permittivity and Born charges with their ground state (20 atoms, 25 k-points, spin-polarised): 28 min on 32 vCPUs (Intel Xeon).", "PBEsol+U single point (20 atoms, 49 k-points, spin-polarised): 14 s on 4 vCPUs (AMD EPYC).", "PBEsol+U single point, 2 runs (20 atoms, 196 k-points, spin-polarised): 16 to 17 s each on 16 vCPUs.", "PBEsol+U single point with band energies, 6 runs (20 atoms, 196 k-points, spin-polarised): from 17 s (bands at 17 k-points) to 46 s (bands at 46 k-points) on 16 vCPUs, summing to 2.7 min.", "PBEsol+U DFPT permittivity and Born charges with their ground state (20 atoms, 25 k-points, spin-polarised): 2.5 min on 16 vCPUs (Intel Xeon).", "PBEsol+U DFPT permittivity and Born charges with their ground state (20 atoms, 108 k-points, further k-points of its own for the field's response, spin-polarised): 2.3 min on 16 vCPUs (Intel Xeon).", "PBEsol+U relaxation (20 atoms, 49 k-points, spin-polarised, 5 steps): 13 s on 16 vCPUs (AMD EPYC).", "PBEsol+U DFPT Γ-point phonons, permittivity and Born charges with their ground state (20 atoms, 108 k-points, further k-points of its own for the field's response, spin-polarised): 3.8 min on 16 vCPUs (Intel Xeon).", "Together these used 28 vCPU-hours."]}}